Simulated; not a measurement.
{"formula": "RbGdBeSe3", "space_group": "Cmcm", "property": "relaxed structure and formation energy", "method": {"name": "r²SCAN+rVV10", "program": "dft"}, "notes": ["A learned potential took the relaxation's first steps, and DFT finished it. No distortion of lower symmetry was looked for, except any that an order of spins or orbitals brings, so the crystal may be unstable against one.", "The hull is built from a list of measured and predicted phases of these elements, in the same method. Most of those were relaxed by a learned potential and then loosely by DFT, which in a few left the potential's cell as it was.", "A label such as Se1 counts that element's sites, in the structure's order.", "The formation energy is relative to bcc Rb, ferromagnetic hcp Gd, hcp Be and trigonal Se.", "Our list of phases has no other structure of this formula, so none was compared.", "Its gap is called direct or indirect in the zone of the magnetic cell, which is twice as large as the crystal's primitive cell and folds its bands.", "The gap in r²SCAN+rVV10 is typically 20 to 30% too narrow, by our tests.", "r²SCAN+rVV10 can choose the wrong magnetic order, or give one to a crystal that really has none."], "structure": {"cell": {"a": 4.051, "b": 14.943, "c": 10.888}, "sites": [["Rb", "4c", 0, 0.2616, 0.25], ["Gd", "4a", 0, 0, 0], ["Be", "4c", 0, 0.5428, 0.25], ["Se", "4c", 0, 0.9478, 0.25], ["Se", "8f", 0, 0.3773, 0.5779]], "relaxed_in": "r²SCAN+rVV10", "before_relaxation": {"source": "a calculated one from the Open Quantum Materials Database", "space_group": "Cmcm", "cell": {"a": 4.063, "b": 15.472, "c": 10.979}, "sites": [["Rb", "4c", 0, 0.2571, 0.25], ["Gd", "4a", 0, 0, 0], ["Be", "4c", 0, 0.5374, 0.25], ["Se", "4c", 0, 0.9462, 0.25], ["Se", "8f", 0, 0.382, 0.5804]]}}, "values": {"formation_energy_eV_per_atom": -1.608, "energy_above_hull_meV_per_atom": 44, "cohesive_energy_eV_per_atom": 4.46, "band_gap_eV": 2.49, "gap_is_direct": false, "least_direct_gap_eV": 2.6, "density_g_per_cm3": 4.92, "volume_Å3_per_atom": 27.46, "magnetic_order": "antiferromagnetic", "kind_of_order_is_decided_in_this_method": true, "net_moment_μB_per_formula_unit": 0.0, "dimensions_of_bonding": 3, "is_polar": false, "nearest_neighbours_Å": {"Be–Se": 2.22, "Gd–Se": 2.83, "Rb–Se": 3.44}, "neighbours": {"Rb": "8 Se (2 at 3.44, 4 at 3.45 and 2 at 3.97 Å) and 2 Be at 3.85 Å [1 more Se at 4.69 Å]", "Gd": "6 Se (2 at 2.83 and 4 at 2.86 Å) [GdSe₆ octahedron, angles 84 to 96°]", "Be": "4 Se (2 at 2.22 and 2 at 2.47 Å) [BeSe₄ tetrahedron, uneven bonds, angles 108 to 115°]", "Se1": "2 Be at 2.47 Å (110° apart), 2 Gd at 2.83 Å and 2 Rb at 3.44 Å", "Se2": "1 Be at 2.22 Å, 2 Gd at 2.86 Å and 3 Rb (2 at 3.45 and 1 at 3.97 Å)"}, "shortest_distances_of_other_pairs_Å": {"Gd–Be": 3.45}, "lowest_mixture_of_other_formulas": [{"formula": "RbGdSe2", "space_group": "R-3m", "share_of_atoms": 0.667, "formation_energy_eV_per_atom": -2.008, "structure_is_from": "the Materials Project"}, {"formula": "BeSe", "space_group": "F-43m", "share_of_atoms": 0.333, "formation_energy_eV_per_atom": -0.943, "structure_is_from": "the Materials Project"}], "energy_above_that_mixture_meV_per_atom": 44}, "notes_on_the_results": {"notes": ["Through its 6 Se, Gd shares edges with 2 Gd and 4 Be, and corners with 2 Gd (Gd–Se–Gd 148°). Through its 4 Se, Be shares edges with 4 Gd, and corners with 2 Be (Be–Se–Be 110°). That count leaves out Rb."], "on_the_method": {"known_error": "On compounds with a large volume per atom in our tests, it missed measured formation enthalpies by 0.06 eV per atom and volumes by 1.7% on average. Its competing phases and elements may have used any of our builds. Put on one zero, their energies agreed within 0.13 meV per atom in nine of ten, but about one magnetic run in fifty ended in another state."}}, "run_times": {"relaxation_and_ground_state": ["The learned potential PET-OMat, first guess at the structure, which DFT may not use (12 atoms): 9 s on 4 vCPUs (AMD EPYC).", "r²SCAN+rVV10 single point, 3 runs (12 atoms, 48 k-points, spin-polarised): from 30 s to 32 s (both of those: light settings) on 4 vCPUs (Intel Xeon), summing to 93 s.", "r²SCAN+rVV10 single point, 11 runs (spin-polarised): from 6 s to 16 s (both of those: 24 atoms, 24 k-points, light settings) on 16 vCPUs, summing to 2.0 min.", "r²SCAN+rVV10 relaxation (12 atoms, 48 k-points, spin-polarised, 5 steps): 9 s on 16 vCPUs (AMD EPYC).", "r²SCAN+rVV10 single point with band energies, 3 runs (24 atoms, 72 k-points, spin-polarised): from 35 s (bands at 10 k-points) to 83 s (bands at 68 k-points) on 16 vCPUs (Intel Xeon), summing to 3.2 min.", "Together these used 93 vCPU-minutes."]}}